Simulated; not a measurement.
{"formula": "C22H16F6N4O8S2U", "space_group": "P-1", "property": "electric field gradients and quadrupole couplings", "method": {"name": "r²SCAN+rVV10", "program": "dft", "known_error": "In our tests on 74 crystals, 83 quadrupole couplings of various elements lay typically 10% from the measured ones, and within 25% four times in five, though small ones can be far off."}, "notes": ["The gradients are for atoms at rest. Vzz is the tensor's principal value of largest size. A coupling is the size of eQVzz/h, for the isotope's tabulated quadrupole moment Q (Stone, IAEA, INDC(NDS)-0833, 2021). A site's number counts its element's sites in the structure's order. The gradients are calculated with harder PAW data than usual, which can change the gradients at elements other than U by about a tenth.", "Spin–orbit coupling is left out, which can move the gradients at and beside U. In our tests it moved some heavy elements' by next to nothing, and Bi's in Bi₂Se₃ by over half.", "Our tests had no ²H, and no ¹⁴N in a molecule. Where water or a CH₃, NH₃ or NH₄ group turns, a measured coupling is an average, and can be far smaller.", "The remaining notes are on the crystal's structure and ground state.", "In a crystal of molecules, the gap in r²SCAN+rVV10 was typically 35 to 45% narrower than by G₀W₀ in our tests.", "With spin–orbit coupling a gap in r²SCAN+rVV10 is usually too narrow, so it needn't be nearer the real one than the gap without."], "caution": "Some of these results are doubtful; see the notes after them.", "structure": {"cell": {"a": 5.944, "b": 9.673, "c": 11.379, "alpha": 101.45, "beta": 93.16, "gamma": 101.38}, "sites": [["N", "2i", 0.1207, 0.9003, 0.1843], ["N", "2i", 0.2727, 0.2266, 0.9507], ["H", "2i", 0.0622, 0.3323, 0.6401], ["H", "2i", 0.1789, 0.6004, 0.9634], ["H", "2i", 0.2342, 0.5206, 0.1598], ["H", "2i", 0.3169, 0.784, 0.4715], ["H", "2i", 0.3872, 0.3894, 0.7192], ["H", "2i", 0.4417, 0.0364, 0.2024], ["H", "2i", 0.4172, 0.0307, 0.6141], ["H", "2i", 0.5049, 0.7566, 0.8992], ["U", "1a", 0, 0, 0], ["C", "2i", 0.0185, 0.2028, 0.7741], ["C", "2i", 0.0491, 0.753, 0.3293], ["C", "2i", 0.2425, 0.2658, 0.8445], ["C", "2i", 0.2471, 0.3436, 0.3925], ["C", "2i", 0.2642, 0.8163, 0.3903], ["C", "2i", 0.3316, 0.9572, 0.2409], ["C", "2i", 0.34, 0.6345, 0.0206], ["C", "2i", 0.3719, 0.5913, 0.1282], ["C", "2i", 0.4101, 0.9191, 0.3443], ["C", "2i", 0.4161, 0.3586, 0.804], ["C", "2i", 0.4768, 0.2762, 0.0159], ["O", "2i", 0.0614, 0.6108, 0.7596], ["O", "2i", 0.135, 0.1905, 0.1799], ["O", "2i", 0.1576, 0.8295, 0.6768], ["O", "2i", 0.2586, 0.945, 0.9631], ["S", "2i", 0.0083, 0.2655, 0.272], ["F", "2i", 0.1858, 0.4427, 0.4771], ["F", "2i", 0.3038, 0.2415, 0.4452], ["F", "2i", 0.4337, 0.4071, 0.3478]], "relaxed_in": "r²SCAN+rVV10", "starting_structure": "a measured one from the Crystallography Open Database"}, "values": {"sites": {"N1": {"Vzz_1e21_V_per_m2": -6.77, "asymmetry": 0.11, "isotope": "14N", "quadrupole_coupling_size_MHz": 3.35, "highest_NQR_line_MHz": 2.6}, "N2": {"Vzz_1e21_V_per_m2": -6.85, "asymmetry": 0.12, "isotope": "14N", "quadrupole_coupling_size_MHz": 3.39, "highest_NQR_line_MHz": 2.64}, "H1": {"Vzz_1e21_V_per_m2": 2.79, "asymmetry": 0.08, "isotope": "2H", "quadrupole_coupling_size_MHz": 0.193, "highest_NQR_line_MHz": 0.148}, "H2": {"Vzz_1e21_V_per_m2": 2.74, "asymmetry": 0.05, "isotope": "2H", "quadrupole_coupling_size_MHz": 0.189, "highest_NQR_line_MHz": 0.144}, "H3": {"Vzz_1e21_V_per_m2": 2.61, "asymmetry": 0.05, "isotope": "2H", "quadrupole_coupling_size_MHz": 0.18, "highest_NQR_line_MHz": 0.138}, "H4": {"Vzz_1e21_V_per_m2": 2.7, "asymmetry": 0.05, "isotope": "2H", "quadrupole_coupling_size_MHz": 0.186, "highest_NQR_line_MHz": 0.142}, "H5": {"Vzz_1e21_V_per_m2": 2.8, "asymmetry": 0.08, "isotope": "2H", "quadrupole_coupling_size_MHz": 0.194, "highest_NQR_line_MHz": 0.149}, "H6": {"Vzz_1e21_V_per_m2": 2.66, "asymmetry": 0.08, "isotope": "2H", "quadrupole_coupling_size_MHz": 0.184, "highest_NQR_line_MHz": 0.142}, "H7": {"Vzz_1e21_V_per_m2": 2.74, "asymmetry": 0.04, "isotope": "2H", "quadrupole_coupling_size_MHz": 0.189, "highest_NQR_line_MHz": 0.144}, "H8": {"Vzz_1e21_V_per_m2": 2.71, "asymmetry": 0.08, "isotope": "2H", "quadrupole_coupling_size_MHz": 0.187, "highest_NQR_line_MHz": 0.144}, "U": {"Vzz_1e21_V_per_m2": 83.2, "asymmetry": 0.13, "Vzz_axis": "towards a neighbouring O"}, "C1": {"Vzz_1e21_V_per_m2": 3.14, "asymmetry": 0.67}, "C2": {"Vzz_1e21_V_per_m2": 3.65, "asymmetry": 0.15}, "C3": {"Vzz_1e21_V_per_m2": 2.99, "asymmetry": 0.72}, "C4": {"Vzz_1e21_V_per_m2": -3.86, "asymmetry": 0.01}, "C5": {"Vzz_1e21_V_per_m2": 4.7, "asymmetry": 0.01}, "C6": {"Vzz_1e21_V_per_m2": 3.98, "asymmetry": 0.65}, "C7": {"Vzz_1e21_V_per_m2": 3.77, "asymmetry": 0.08}, "C8": {"Vzz_1e21_V_per_m2": 4.67, "asymmetry": 0.04}, "C9": {"Vzz_1e21_V_per_m2": 3.8, "asymmetry": 0.04}, "C10": {"Vzz_1e21_V_per_m2": 3.6, "asymmetry": 0.13}, "C11": {"Vzz_1e21_V_per_m2": 4.09, "asymmetry": 0.62}, "O1": {"Vzz_1e21_V_per_m2": 11.4, "asymmetry": 0.29, "isotope": "17O", "quadrupole_coupling_size_MHz": 7.07, "highest_NQR_line_MHz": 2.09}, "O2": {"Vzz_1e21_V_per_m2": 12.8, "asymmetry": 0.29, "isotope": "17O", "quadrupole_coupling_size_MHz": 7.94, "highest_NQR_line_MHz": 2.34}, "O3": {"Vzz_1e21_V_per_m2": 11.4, "asymmetry": 0.3, "isotope": "17O", "quadrupole_coupling_size_MHz": 7.05, "highest_NQR_line_MHz": 2.08}, "O4": {"Vzz_1e21_V_per_m2": 0.24, "asymmetry": 0.97, "isotope": "17O", "quadrupole_coupling_size_MHz": 0.149, "highest_NQR_line_MHz": 0.039}, "S": {"Vzz_1e21_V_per_m2": -3.62, "asymmetry": 0.6, "isotope": "33S", "quadrupole_coupling_size_MHz": 6.08, "highest_NQR_line_MHz": 3.22}, "F1": {"Vzz_1e21_V_per_m2": 26.9, "asymmetry": 0.02}, "F2": {"Vzz_1e21_V_per_m2": 27.0, "asymmetry": 0.02}, "F3": {"Vzz_1e21_V_per_m2": 27.0, "asymmetry": 0.01}}}, "ground_state": {"method": "r²SCAN+rVV10", "program": "dft", "energy_above_hull_meV_per_atom": 299, "magnetic_order": "none"}, "notes_on_the_results": {"notes": ["Where the asymmetry is near 1, Vzz's sign and axis say little."]}, "run_times": {"this_property": ["r²SCAN+rVV10 single point with electric field gradients (59 atoms, 72 k-points, 800 eV cutoff): 4.2 min on 16 vCPUs (AMD EPYC)."]}}